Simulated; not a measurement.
{"material": "amorphous SiO₂/largely crystalline HfO₂ with an oxide layer of 50% Mg and 50% Zr", "family": "dipole layers between amorphous silica and largely crystalline hafnia", "design": {"dopant": "Zr", "codopant": "Mg", "share": 50}, "added_cations_1e14_per_cm2": {"Mg": 3.63, "Zr": 3.63}, "method": "Learned potentials made this structure. NEP89 quenched the two films, and PET-MAD relaxed them, and then, with every mass set to 25 u, melted the middle of the stack at 5000 K, held it at 3200 K for 4.5 ps, cooled it to 1400 K in 9 ps and then to 100 K, and relaxed it. r²SCAN at 500 eV (PAW, Γ point, dipole correction) then relaxed it for up to 12 steps, towards 0.12 eV/Å. Atoms tagged 0 stayed where the potentials put them, and those tagged 2 moved as one body. The undoped stacks' and crystalline oxides' values were calculated beforehand in the DFT code, with the same PAW files. A threshold shift is the vacuum step of a blank, which is the same stack with a layer of HfO₂, less this stack's.", "check_against_measurements": "This method missed its check: for six elements, differences between mean shifts were 0.32 V off, where 0.25 was allowed and predicting no change gives 0.44. That supports a large change's direction, and not its size. The other quantities are unchecked. No measured shift was compared for Zr.", "limits": "There is no silicon channel, gate metal or fixed charge, and the layer was put at the interface by hand. The potentials have no explicit long-range electrostatics. PET-MAD's energies favour large dipoles more than r²SCAN's do, so it probably exaggerates differences between layers. The slab's free faces can set its gap. The melt's height is fixed by an assumed volume for each oxide, which the added thickness mostly repeats.", "note": "This is one small glass. Its step scatters from glass to glass by 0.6 to 1.2 V, depending on the layer, so only the mean of many is a prediction. A state's shares are as the DFT code divides it among the atoms, and another division would give other shares.", "zero_of_the_shifts": "The blank only adds HfO₂ to HfO₂, which should shift nothing, yet its vacuum step lies 0.26 ± 0.05 V from that of the stack with no layer, for an unknown cause. So the zero of these shifts is unsure by about that much, and those from the blank were mostly more negative than the measured ones. This layer's mean shift is negative from the blank and positive from the stack with no layer, so the calculation doesn't show which way it moves a threshold.", "threshold_shift_of_all_cells_V": {"mean": -0.186, "standard_error": 0.068, "cells": 127, "mean_from_the_stack_with_no_layer": 0.075}, "r2SCAN": {"vacuum_step_hafnia_less_silica_eV": -0.793, "slab_gap_eV": 4.09, "highest_filled_state_shares": {"Si": 0.0, "O": 0.94, "Hf": 0.02, "Zr": 0.02, "Mg": 0.01}, "lowest_empty_state_shares": {"Si": 0.07, "O": 0.49, "Hf": 0.17, "Zr": 0.25, "Mg": 0.02}, "threshold_shift_V": -1.002, "largest_force_left_eV_per_angstrom": 0.092, "dopants": {"Mg": {"effective_coordination_number": 3.99, "oxygen_bond_angstrom": 1.982, "share_of_its_oxygens_on_Si": 0.5, "share_of_its_oxygens_on_Hf": 0.43}, "Zr": {"effective_coordination_number": 4.65, "oxygen_bond_angstrom": 2.039, "share_of_its_oxygens_on_Si": 0.37, "share_of_its_oxygens_on_Hf": 0.58}}, "Si_O_Si_bridges": 42, "oxygens_on_one_Si": 12, "O_O_bonds": 0}, "structure_from_the_learned_potentials": {"cell_angstrom": [10.5, 10.5, 29.0], "elements": "Si O O Si O O Si O O O O O O O O O O O Si Si O Si O O O O Si Si O O Si O O Si Si O Si O Si Si O O O O Si Si O O O O O O O Si Si O O O Si Si Si O O Si O O O Si O O O Si O O O O Hf O O O O Hf O O O O Hf O O O O O O Hf O Hf O O Hf O O O O Hf Hf Hf Hf Hf O Hf Hf Hf Hf O Hf Hf Hf O Hf O O O O Hf O Hf O O O O O O O O O O Hf O O Hf O Hf O O Zr O Mg O Mg O Zr Mg Zr O O O O O O O Zr Mg O O", "tags": "00100110100011011001000010011011101100100111100001101101110010010111010111121121111211222212122221221222112121112122112211122111221212221122211211111111111111111111", "positions_angstrom": [[9.808, 4.388, 6.287], [6.827, 3.411, 8.081], [3.404, 3.59, 13.356], [0.954, 9.727, 6.734], [6.502, 7.398, 5.738], [3.134, 6.206, 13.645], [2.974, 4.521, 9.551], [2.878, 5.903, 8.643], [8.56, 7.668, 10.064], [0.759, 0.532, 5.749], [5.803, 4.938, 6.29], [9.678, 7.114, 7.742], [5.294, 5.415, 12.596], [4.969, 7.366, 10.226], [9.866, 4.404, 7.902], [2.869, 8.35, 9.248], [10.168, 1.869, 12.157], [4.779, 7.23, 7.575], [6.358, 0.833, 6.722], [9.198, 1.8, 10.904], [8.28, 4.0, 5.893], [10.03, 7.358, 6.179], [0.396, 3.266, 5.794], [7.738, 0.859, 7.621], [6.333, 4.182, 10.541], [0.888, 8.255, 6.053], [6.811, 3.658, 6.484], [9.115, 6.546, 11.178], [5.777, 0.843, 12.689], [4.859, 0.7, 7.438], [10.388, 4.244, 9.411], [5.516, 8.476, 12.837], [7.096, 3.683, 13.114], [3.263, 0.778, 7.873], [5.797, 3.243, 9.358], [3.212, 4.932, 11.114], [3.914, 7.117, 8.918], [10.159, 9.804, 7.756], [6.303, 0.811, 11.163], [6.037, 6.415, 6.934], [4.265, 3.652, 8.9], [0.982, 6.57, 15.064], [5.682, 1.739, 9.974], [1.482, 3.863, 9.443], [3.724, 5.04, 12.684], [0.844, 1.93, 6.599], [7.196, 6.24, 8.092], [6.655, 10.052, 5.741], [10.175, 5.834, 5.612], [10.004, 10.05, 13.162], [10.089, 5.552, 10.333], [2.39, 1.992, 7.162], [9.853, 7.546, 12.167], [2.686, 9.673, 10.186], [7.415, 8.677, 6.136], [1.313, 9.846, 10.983], [9.419, 3.102, 10.027], [3.094, 0.604, 9.468], [9.21, 0.554, 8.268], [8.287, 7.394, 8.51], [10.052, 1.13, 13.652], [6.299, 2.237, 5.878], [8.869, 8.301, 5.491], [5.188, 8.649, 11.272], [10.222, 1.77, 7.799], [7.849, 5.817, 11.818], [7.731, 1.518, 11.422], [6.646, 4.768, 12.016], [7.6, 8.695, 7.778], [9.332, 0.443, 9.908], [2.43, 9.941, 7.402], [2.336, 7.328, 14.545], [8.028, 0.148, 17.732], [9.776, 7.858, 19.525], [7.929, 5.411, 17.825], [6.301, 8.873, 23.498], [6.26, 3.883, 18.139], [3.252, 0.141, 14.16], [2.802, 8.875, 23.5], [0.714, 2.793, 18.395], [1.242, 10.487, 17.721], [9.815, 9.273, 17.818], [9.916, 9.262, 15.875], [4.547, 6.47, 21.495], [0.93, 7.967, 17.708], [3.781, 9.49, 11.374], [4.546, 2.472, 23.071], [9.799, 6.434, 23.456], [1.049, 9.194, 21.686], [2.799, 3.621, 23.509], [8.262, 2.883, 18.357], [6.297, 1.179, 23.442], [6.196, 2.45, 19.608], [2.8, 10.31, 21.966], [1.041, 1.224, 21.486], [6.301, 10.31, 21.969], [4.545, 1.219, 21.486], [2.876, 2.433, 19.591], [9.8, 10.314, 21.972], [9.801, 8.877, 23.504], [9.817, 5.33, 19.772], [4.55, 9.192, 21.68], [8.05, 1.223, 21.49], [4.551, 7.726, 23.076], [1.222, 1.147, 19.384], [7.891, 1.247, 19.41], [1.047, 2.472, 23.076], [2.836, 3.851, 18.168], [6.294, 3.621, 23.499], [1.034, 6.685, 19.284], [8.004, 6.788, 19.274], [9.776, 4.138, 18.053], [8.052, 7.726, 23.077], [6.115, 9.479, 15.688], [6.297, 5.061, 21.975], [2.798, 5.061, 21.982], [4.554, 6.462, 19.412], [4.531, 5.143, 17.905], [1.05, 7.728, 23.081], [9.797, 1.182, 23.447], [5.092, 1.671, 15.002], [3.014, 7.722, 19.028], [2.829, 10.445, 19.87], [9.799, 5.064, 21.983], [8.052, 6.472, 21.494], [2.687, 9.038, 17.532], [9.809, 0.28, 19.721], [6.3, 10.438, 19.746], [8.05, 3.946, 21.689], [8.053, 9.195, 21.684], [1.2, 5.272, 17.812], [2.8, 6.433, 23.452], [6.051, 7.734, 18.979], [2.795, 1.179, 23.437], [1.048, 3.948, 21.694], [6.302, 6.43, 23.447], [5.117, 10.04, 14.099], [8.114, 8.098, 17.678], [4.545, 3.943, 21.684], [8.047, 2.475, 23.076], [9.797, 3.623, 23.508], [4.526, 1.195, 19.282], [2.763, 5.261, 19.859], [1.045, 6.475, 21.498], [6.462, 9.354, 17.627], [4.571, 2.632, 17.773], [1.041, 4.85, 15.833], [6.276, 9.749, 10.646], [8.119, 5.356, 15.818], [8.573, 6.83, 14.739], [3.069, 2.177, 14.697], [9.988, 9.314, 11.268], [9.992, 8.004, 14.359], [9.744, 4.308, 16.112], [1.63, 8.403, 13.605], [8.735, 1.578, 14.469], [6.318, 5.26, 19.844], [4.444, 10.149, 17.809], [3.139, 8.054, 15.786], [6.803, 3.784, 16.072], [6.914, 2.461, 14.617], [1.742, 10.172, 13.002], [1.068, 1.442, 14.18], [2.43, 3.44, 16.137]]}, "structure_after_r2SCAN": {"cell_angstrom": [10.5, 10.5, 29.0], "elements": "Si O O Si O O Si O O O O O O O O O O O Si Si O Si O O O O Si Si O O Si O O Si Si O Si O Si Si O O O O Si Si O O O O O O O Si Si O O O Si Si Si O O Si O O O Si O O O Si O O O O Hf O O O O Hf O O O O Hf O O O O O O Hf O Hf O O Hf O O O O Hf Hf Hf Hf Hf O Hf Hf Hf Hf O Hf Hf Hf O Hf O O O O Hf O Hf O O O O O O O O O O Hf O O Hf O Hf O O Zr O Mg O Mg O Zr Mg Zr O O O O O O O Zr Mg O O", "tags": "00100110100011011001000010011011101100100111100001101101110010010111010111121121111211222212122221221222112121112122112211122111221212221122211211111111111111111111", "positions_angstrom": [[9.808, 4.388, 6.287], [6.827, 3.411, 8.081], [3.634, 3.183, 13.16], [0.954, 9.727, 6.734], [6.502, 7.398, 5.738], [3.108, 5.715, 13.699], [2.976, 4.502, 9.528], [2.878, 5.903, 8.643], [8.579, 7.645, 10.058], [0.759, 0.532, 5.749], [5.803, 4.938, 6.29], [9.678, 7.114, 7.742], [5.334, 5.235, 12.609], [5.002, 7.285, 10.172], [9.866, 4.404, 7.902], [2.903, 8.356, 9.219], [10.204, 1.726, 12.152], [4.779, 7.23, 7.575], [6.358, 0.833, 6.722], [9.244, 1.733, 10.9], [8.28, 4.0, 5.893], [10.03, 7.358, 6.179], [0.396, 3.266, 5.794], [7.738, 0.859, 7.621], [6.363, 4.13, 10.515], [0.888, 8.255, 6.053], [6.811, 3.658, 6.484], [9.124, 6.469, 11.127], [5.884, 0.665, 12.645], [4.859, 0.7, 7.438], [10.41, 4.191, 9.39], [5.691, 8.296, 12.678], [7.262, 3.569, 13.02], [3.263, 0.778, 7.873], [5.79, 3.213, 9.349], [3.225, 4.804, 11.105], [3.914, 7.117, 8.918], [10.159, 9.804, 7.756], [6.337, 0.729, 11.088], [6.037, 6.415, 6.934], [4.265, 3.652, 8.9], [0.982, 6.177, 15.016], [5.668, 1.702, 9.959], [1.499, 3.826, 9.385], [3.802, 4.719, 12.646], [0.844, 1.93, 6.599], [7.196, 6.24, 8.092], [6.655, 10.052, 5.741], [10.175, 5.834, 5.612], [10.113, 9.818, 13.093], [10.11, 5.503, 10.287], [2.39, 1.992, 7.162], [9.926, 7.421, 12.094], [2.747, 9.653, 10.19], [7.415, 8.677, 6.136], [1.381, 9.732, 10.995], [9.478, 3.045, 10.045], [3.099, 0.596, 9.468], [9.21, 0.554, 8.268], [8.287, 7.394, 8.51], [10.146, 0.879, 13.589], [6.299, 2.237, 5.878], [8.869, 8.301, 5.491], [5.283, 8.576, 11.166], [10.222, 1.77, 7.799], [7.838, 5.781, 11.74], [7.749, 1.471, 11.348], [6.707, 4.672, 11.998], [7.6, 8.695, 7.778], [9.376, 0.392, 9.892], [2.43, 9.941, 7.402], [2.359, 6.914, 14.53], [8.081, -0.508, 17.542], [9.836, 7.14, 19.386], [8.038, 4.758, 17.598], [6.387, 8.093, 23.267], [6.346, 3.225, 17.909], [3.33, -0.271, 14.105], [2.889, 8.096, 23.269], [0.826, 2.162, 18.169], [1.32, 9.9, 17.51], [9.878, 8.631, 17.703], [9.943, 8.794, 15.763], [4.634, 5.691, 21.265], [1.01, 7.385, 17.615], [3.894, 9.439, 11.319], [4.632, 1.693, 22.841], [9.885, 5.654, 23.226], [1.136, 8.415, 21.456], [2.886, 2.841, 23.278], [8.361, 2.22, 18.135], [6.383, 0.4, 23.212], [6.283, 1.756, 19.364], [2.886, 9.53, 21.735], [1.128, 0.445, 21.256], [6.388, 9.531, 21.739], [4.632, 0.44, 21.255], [2.957, 1.724, 19.395], [9.887, 9.535, 21.742], [9.887, 8.098, 23.274], [9.896, 4.596, 19.553], [4.637, 8.413, 21.45], [8.136, 0.444, 21.26], [4.637, 6.947, 22.845], [1.29, 0.509, 19.162], [7.975, 0.584, 19.191], [1.133, 1.693, 22.846], [2.908, 3.195, 17.991], [6.38, 2.842, 23.268], [1.103, 6.011, 19.108], [8.086, 6.082, 19.082], [9.86, 3.482, 17.786], [8.138, 6.947, 22.846], [6.199, 8.928, 15.54], [6.384, 4.281, 21.745], [2.884, 4.282, 21.751], [4.636, 5.766, 19.2], [4.618, 4.491, 17.674], [1.136, 6.949, 22.851], [9.884, 0.402, 23.216], [5.21, 1.214, 14.918], [3.08, 7.005, 18.922], [2.873, 9.696, 19.596], [9.886, 4.284, 21.752], [8.139, 5.693, 21.264], [2.763, 8.48, 17.553], [9.893, -0.429, 19.491], [6.398, 9.736, 19.539], [8.136, 3.167, 21.459], [8.14, 8.416, 21.453], [1.271, 4.659, 17.612], [2.886, 5.654, 23.222], [6.127, 7.029, 18.783], [2.882, 0.4, 23.207], [1.135, 3.168, 21.464], [6.389, 5.651, 23.216], [5.217, 9.713, 14.067], [8.211, 7.438, 17.516], [4.631, 3.164, 21.454], [8.134, 1.695, 22.846], [9.883, 2.844, 23.278], [4.619, 0.531, 19.068], [2.862, 4.516, 19.644], [1.132, 5.696, 21.268], [6.547, 8.683, 17.475], [4.624, 1.986, 17.574], [1.138, 4.388, 15.634], [6.327, 9.695, 10.501], [8.226, 4.811, 15.582], [8.655, 6.338, 14.552], [3.212, 1.777, 14.532], [10.048, 9.194, 11.207], [10.04, 7.572, 14.257], [9.858, 3.749, 15.853], [1.714, 7.989, 13.545], [8.783, 1.253, 14.366], [6.408, 4.534, 19.613], [4.56, 9.529, 17.632], [3.203, 7.575, 15.753], [6.856, 3.259, 15.852], [6.962, 2.083, 14.297], [1.752, 9.796, 13.048], [1.174, 1.146, 14.098], [2.549, 2.994, 15.93]]}, "run_times": ["melt and quench of 2 cells with the learned potential PET-MAD, 64 runs (164 atoms): 2,145 to 4,724 s each on 4 vCPUs (AMD EPYC, Intel Xeon).", "r²SCAN relaxation, 127 runs (164 atoms): 98 to 1,416 s each on 16 vCPUs (AMD EPYC, Intel Xeon).", "HSE06 single point, 4 runs (164 atoms): 370 to 740 s each on 16 vCPUs (AMD EPYC, Intel Xeon)."]}